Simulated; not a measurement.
{"formula": "Pb2ZrTiO6", "space_group": "R3m", "property": "a dopant's or impurity's charge states, levels and formation energy", "of": {"defect": "Sr on Pb's site", "site": ["Pb", "3a", 0, 0, 0.4975]}, "series": ["Guests on Pb's site in Pb2ZrTiO6 (R3m)", "Sr on Pb's site in different crystals"], "results": {"r²SCAN": {"method": {"name": "r²SCAN supercell at one k-point, searched from several starting structures in PBEsol, corrected for its size, and set against HSE06's band edges, with the energies of the states that are stable or nearly so from a larger supercell of 130 atoms", "program": "VASP 6.6.1 for the supercells and the alignment of the band edges, and our DFT code for the host's permittivities, gap in HSE06 and competing phases, with our own scripts for the search, the relaxations and the size correction", "known_error": "As it's run here, against 16 measured levels of s and p elements on a site (12 in Si or Ge), this method was 0.09 eV off on average, or 7% of the gap (34% at worst), where guessing mid-gap is 31% off. That passed our mark. It gave no value for 2 more. The tests of the method as it's run here weren't blind: the calculation, and our rules for which values count, were refined after results on those cases had been seen, though nothing was fitted to them. Formation energies were checked only for 8 interstitial 3d metals in Si, and were 0.43 eV (16%) from measured ones on average, and mostly too low.", "formation_energies": "They are VASP's, all raised by 0.01 eV, which is our DFT code's difference from it on single points at a charge of 0, each with its own elements. That is because VASP's PAW files here are lighter."}, "values": {"host_band_gap_in_HSE06_eV": 3.88, "stable_charges": null, "transition_levels": [{"charges": "+4/+3", "above_valence_band_eV": null, "below_conduction_band_eV": null}, {"charges": "+3/+2", "above_valence_band_eV": null, "below_conduction_band_eV": null}, {"charges": "+2/0", "above_valence_band_eV": null, "below_conduction_band_eV": null}], "formation_energy_with_fermi_level_at_valence_band_top_eV": {"+4": null, "+3": null, "+2": null, "0": 0.16}, "formation_energy_with_fermi_level_in_mid_gap_eV": 0.16, "growth_for_these_energies": {"favours_the_defect": "most", "chemical_potentials_from_elements_at_0_K_eV": {"Sr": -5.91, "Pb": -1.39}, "in_equilibrium_with": ["the phases into which the crystal would decompose, in its place", "solid PbTiO₃ from the Materials Project", "solid SrTiO₃ from the Materials Project"]}, "unpaired_electrons": {"+4": 0, "+3": 1, "+2": 0, "0": 0}}, "bader_charges": {"method": "Bader's partition of r²SCAN's density in our DFT code, on VASP's structures and spins, in units of e. They are usually much smaller than formal charges.", "by_the_cell's_charge": {"+4": {"guest": 1.67, "atom_that_it_replaces": 1.4, "nearest_neighbours": [{"element": "O", "count": 11, "mean_charge": -1.17, "in_the_perfect_crystal": -1.3}]}, "0": {"guest": 1.64, "atom_that_it_replaces": 1.4, "nearest_neighbours": [{"element": "O", "count": 12, "mean_charge": -1.31, "in_the_perfect_crystal": -1.3}]}}}, "second_code": {"method": "Our DFT code repeated the stable states in r²SCAN as single points on VASP's structures and spins, with its own PAW files and its own energies of the elements. It then searched each for a lower electronic state, with the spin free and the atoms held. The structures, the band edges, any change in a larger supercell and any hydrogen-like estimate are taken from the first calculation, so those aren't checked.", "formation_energy_from_the_elements_in_mid_gap": {"VASP_eV": -4.36, "dft_eV": -4.35, "difference_as_percent": 0.1}, "search_by_charge": {"+4": "It found no state more than 0.05 eV lower.", "0": "It found no state more than 0.05 eV lower."}}}, "HSE06": {"method": {"name": "HSE06 supercell at one k-point, with the atoms relaxed from where r²SCAN left them after a search in PBEsol, and corrected for its size, with r²SCAN's changes of energy in a larger supercell of 130 atoms", "program": "Our DFT code, after the semilocal runs in VASP 6.6.1, with our own scripts for the search, the relaxations and the size correction", "known_error": "As it's run here, against 18 measured levels of s and p elements on a site (13 in Si or Ge), this method was 0.08 eV off on average, or 9% of the gap (36% at worst), and mostly too high, where guessing mid-gap is 32% off. That passed our mark. The tests of the method as it's run here weren't blind: the calculation, and our rules for which values count, were refined after results on those cases had been seen, though nothing was fitted to them."}, "values": {"host_band_gap_eV": 3.92, "stable_charges": null, "transition_levels": [{"charges": "+4/0", "above_valence_band_eV": null, "below_conduction_band_eV": null}]}}, "DD-RSH-CAM": {"method": {"name": "DD-RSH-CAM supercell at one k-point, with the atoms relaxed from where r²SCAN left them after a search in PBEsol, and corrected for its size, with r²SCAN's changes of energy in a larger supercell of 130 atoms", "program": "Our DFT code, after the semilocal runs in VASP 6.6.1, with our own scripts for the search, the relaxations and the size correction", "known_error": "As it's run here, against 16 measured levels of s and p elements on a site (13 in Si or Ge), this method was 0.10 eV off on average, or 10% of the gap (42% at worst), and mostly too high, where guessing mid-gap is 31% off. That passed our mark. It gave no value for 2 more. The tests of the method as it's run here weren't blind: the calculation, and our rules for which values count, were refined after results on those cases had been seen, though nothing was fitted to them."}, "values": {"host_band_gap_eV": 4.42, "stable_charges": null, "transition_levels": [{"charges": "+4/0", "above_valence_band_eV": null, "below_conduction_band_eV": null}]}}}, "formation_energy_from_the_elements_in_mid_gap": {"about": "The guest comes from its element at 0 K, and any atom that it replaces returns to its own, so no compound limits their chemical potentials. The Fermi level is in the middle of HSE06's gap, and each method has its own lowest charge there. The elements have r²SCAN's structures and magnetic orders in each method, but for weak moments and moves worth under 0.05 eV, and any change that r²SCAN found in a larger supercell is added in each. Unless it's noted otherwise, the r²SCAN and rev-vdW-DF2 values are VASP's, shifted by our DFT code's difference from it on single points in r²SCAN. The HSE06 value comes from the same code and supercells as its levels, with no dispersion forces. The rev-vdW-DF2 value comes from single points in VASP on r²SCAN's structures and spins, at each charge within 0.5 eV of the lowest in r²SCAN. HSE06's and rev-vdW-DF2's formation energies haven't been checked against measurements.", "r²SCAN": {"program": "VASP, shifted towards our DFT code", "charge": 0, "energy_eV": -4.35}, "HSE06": {"program": "our DFT code", "charge": 0, "energy_eV": -4.39, "by_charge_with_fermi_level_at_valence_band_top_eV": {"0": -4.39}}, "rev-vdW-DF2": {"program": "VASP, shifted towards our DFT code", "charge": 0, "energy_eV": -4.23}, "agreement": {"on_the_sign": "they agree", "spread_eV": 0.16, "spread_as_percent_of_the_mean_size": 4}}, "explaining_quantities": {"about": "These are for the first supercell, and the charges that came out stable, except those whose energy is only an estimate. Each functional relaxes from the last one's structure, and stops once it's predicted to gain under 8 meV more (16 in r²SCAN, after its first step), so distances may be a few hundredths of an Å off its own minimum, or still the last one's. One k-point can split bonds that should be equal, by as much as 6% for a soft centre in a narrow gap, and so a splitting of that size doesn't show a real distortion. A guest's move off its site may be false too. Orbitals are Kohn–Sham ones at the supercell's one k-point, which misses the band edges, and count from that functional's own valence-band top with no correction for the cell's charge, so they aren't transition levels. The nearest atoms needn't all be bonded.", "host_band_edges_on_r²SCAN's_structure_with_the_mean_potentials_aligned": {"r²SCAN": {"valence_band_top_eV": 0.0, "conduction_band_bottom_eV": 2.99}, "HSE06": {"valence_band_top_eV": -0.43, "conduction_band_bottom_eV": 3.45}}, "host_static_permittivity_in_r²SCAN_principal_values": [177.4, 177.4], "r²SCAN": {"moments_and_shares": "within VASP's atomic spheres", "nearest_atoms_of_the_replaced_atom_Å": {"O": [2.5, 2.5, 2.5, 2.88, 2.89, 2.89, 2.91, 2.91, 2.91]}, "by_charge": {"+4": {"is_settled": false, "nearest_atoms_Å": {"O": [2.58, 2.68, 2.72, 2.73, 2.79, 2.79, 2.79, 2.8, 2.82, 2.83, 2.93]}, "guest_off_its_site_Å": 0.22, "largest_move_of_a_host_atom_Å": 1.75, "the_cell's_moment_μB": 0, "highest_filled_orbital": {"eV": -0.19, "percent_on_the_guest": 0}, "lowest_empty_orbital": {"eV": 1.13, "percent_on_the_guest": 0}}, "0": {"is_settled": false, "no_atom_moved_in_this_functional": true, "nearest_atoms_Å": {"O": [2.65, 2.66, 2.66, 2.8, 2.81, 2.83, 2.83, 2.83, 2.85, 3.12, 3.13, 3.15]}, "guest_off_its_site_Å": 0.17, "largest_move_of_a_host_atom_Å": 0.07, "the_cell's_moment_μB": 0, "highest_filled_orbital": {"eV": -0.28, "percent_on_the_guest": 0}, "lowest_empty_orbital": {"eV": 3.08, "percent_on_the_guest": 0}}}}, "HSE06": {"moments_and_shares": "Hirshfeld's and Voronoi's, in our DFT code", "nearest_atoms_of_the_replaced_atom_Å": {"O": [2.47, 2.47, 2.48, 2.89, 2.9, 2.9, 2.92, 2.92, 2.93]}, "by_charge": {"+4": {"is_settled": false, "nearest_atoms_Å": {"O": [2.56, 2.71, 2.72, 2.75, 2.77, 2.79, 2.81, 2.82, 2.83, 2.84, 2.96]}, "guest_off_its_site_Å": 0.23, "largest_move_of_a_host_atom_Å": 1.79, "the_cell's_moment_μB": 0, "highest_filled_orbital": {"eV": -0.22, "percent_on_the_guest": 0}, "lowest_empty_orbital": {"eV": 2.12, "percent_on_the_guest": 0}}, "0": {"is_settled": false, "nearest_atoms_Å": {"O": [2.63, 2.63, 2.64, 2.81, 2.82, 2.83, 2.83, 2.84, 2.85, 3.16, 3.16, 3.17]}, "guest_off_its_site_Å": 0.17, "largest_move_of_a_host_atom_Å": 0.08, "the_cell's_moment_μB": 0, "highest_filled_orbital": {"eV": -0.29, "percent_on_the_guest": 0}, "lowest_empty_orbital": {"eV": 4.04, "percent_on_the_guest": 0}}}}, "DD-RSH-CAM": {"moments_and_shares": "Hirshfeld's and Voronoi's, in our DFT code", "nearest_atoms_of_the_replaced_atom_Å": {"O": [2.44, 2.45, 2.45, 2.89, 2.9, 2.9, 2.92, 2.92, 2.93]}, "by_charge": {"+4": {"is_settled": false, "nearest_atoms_Å": {"O": [2.55, 2.71, 2.71, 2.75, 2.76, 2.78, 2.79, 2.8, 2.86, 2.86, 3.0]}, "guest_off_its_site_Å": 0.26, "largest_move_of_a_host_atom_Å": 1.8, "the_cell's_moment_μB": 0, "highest_filled_orbital": {"eV": -0.22, "percent_on_the_guest": 0}, "lowest_empty_orbital": {"eV": 2.75, "percent_on_the_guest": 0}}, "0": {"is_settled": false, "nearest_atoms_Å": {"O": [2.61, 2.62, 2.62, 2.81, 2.81, 2.83, 2.83, 2.83, 2.84, 3.18, 3.19, 3.19]}, "guest_off_its_site_Å": 0.18, "largest_move_of_a_host_atom_Å": 0.08, "the_cell's_moment_μB": 0, "highest_filled_orbital": {"eV": -0.27, "percent_on_the_guest": 0}, "lowest_empty_orbital": {"eV": 4.71, "percent_on_the_guest": 0}}}}}, "structure": {"host": {"relaxed_in": "r²SCAN", "relaxed_by": "our DFT code", "cell": {"a": 5.734, "c": 14.243}, "sites": [["Pb", "3a", 0, 0, 0], ["Pb", "3a", 0, 0, 0.4975], ["Zr", "3a", 0, 0, 0.7297], ["Ti", "3a", 0, 0, 0.2297], ["O", "9b", 0.1667, 0.8333, 0.2936], ["O", "9b", 0.1768, 0.8232, 0.7988]], "starting_structure": "a calculated one from the Materials Project"}, "defect_in_r²SCAN": {"supercell_vectors_Å": [[5.734, -6.621, -4.748], [-2.867, 8.276, -4.748], [5.734, 6.621, 4.748]], "the_16_nearest_atoms_from_the_guest_by_charge_Å": {"+4, not settled": [["O", -1.37, 0.71, 2.06], ["O", 0.12, 2.6, 0.64], ["O", 1.33, -2.36, -0.24], ["O", 2.69, 0.35, -0.32], ["O", 0.29, 1.55, -2.3], ["O", -1.2, 2.51, 0.0], ["O", 0.09, -1.7, 2.21], ["O", -1.35, -2.45, -0.12], ["O", -2.81, 0.15, -0.24], ["O", 1.67, 0.76, 2.16], ["O", -1.19, -0.84, -2.54], ["O", 1.65, -0.88, -2.77], ["Ti", -2.79, 1.54, 1.16], ["Zr", 0.14, 0.02, 3.43], ["Zr", 2.87, -1.5, -1.17], ["Ti", 0.05, -3.28, 1.13]], "0, not settled": [["O", -0.01, -1.65, 2.07], ["O", 1.44, 0.85, 2.06], ["O", -1.45, 0.85, 2.06], ["O", 1.31, -2.46, -0.26], ["O", 2.8, 0.11, -0.27], ["O", -1.35, -2.47, -0.26], ["O", 1.47, 2.4, -0.26], ["O", -2.82, 0.11, -0.27], ["O", -1.5, 2.41, -0.26], ["O", -1.42, -0.8, -2.67], ["O", 1.41, -0.8, -2.68], ["O", -0.01, 1.66, -2.68], ["Zr", 0.0, 0.02, 3.45], ["Ti", -0.01, -3.27, 1.11], ["Ti", 2.83, 1.66, 1.1], ["Ti", -2.85, 1.66, 1.1]]}}}, "notes": {"on all the methods": ["Charges from +4 to −2 were calculated, in a supercell of 60 atoms whose images lie 10.0 Å apart. There, at one mean-value k-point, away from Γ, VASP relaxed 114 defect structures with PBEsol, and then, with r²SCAN, the best at each charge that the defect held. A relaxation stops, often at its first step in the second functional, once it is predicted to gain under 4 meV more in the first or 8 meV in the second (16 after its first step), and that gain is counted. One that runs out of steps may have up to 50 meV left. The size correction (after Kumagai and Oba) uses a static permittivity of 30 to 177 by axis. Of the structures in PBEsol, 48 began from random distortions on the reported site, at charges of +4, +3, +2 and 0, and 35 of these came to no usable end. Where PBEsol left other forms near the best there, the lowest few were relaxed in r²SCAN too. That stage found no clearly lower state that is counted. Each of two sites of Pb had its own search through the charges. The numbers here are for the site Pb2, on which the defect costs least in r²SCAN, to within 0.1 eV, in mid-gap.", "At a charge of +4 and 0 at least one starting structure didn't settle, or moved atoms too far out for this cell, and is left out. At a charge of +4 the search's last stage found a form 1.1 eV lower in PBEsol. It isn't counted, since it moved atoms too far out for this cell, may have distorted the crystal as a whole, or didn't settle in r²SCAN, so such a state isn't ruled out, and the energy and levels at that charge may be off by as much. At a charge of +3 the search's last stage found a form 0.9 eV lower in PBEsol. It isn't counted, since it moved atoms too far out for this cell, may have distorted the crystal as a whole, or didn't settle in r²SCAN, so such a state isn't ruled out, and the energy and levels at that charge may be off by as much. At a charge of +2 the search's last stage found a form 0.7 eV lower in PBEsol. It isn't counted, since it moved atoms too far out for this cell, may have distorted the crystal as a whole, or didn't settle in r²SCAN, so such a state isn't ruled out, and the energy and levels at that charge may be off by as much.", "The levels on the other site are only for information, and are from r²SCAN's energies in the first supercell, counted from HSE06's valence-band top. On Pb1 it costs 0.07 eV more in mid-gap, and has (+2/0) at 0.19 eV, though that isn't settled. On Pb1 the levels aren't settled, since at a charge of +4 a rearrangement reached the far half of the cell. Started from the same rearrangement, the perfect supercell gains nothing that matters in PBEsol, so the rearrangement is the defect's own, and reaches too far for this cell. So a lower state on another site may have been missed.", "An electron that might trap itself beside it wasn't sought.", "This Sr has no valence electron left to give once the defect's charge is 0, so at +4 the further holes are on the host's atoms.", "Only the nearest neighbours are listed, so longer bonds may be left out.", "An element's sites are numbered in the order in which the structure lists them.", "Every value leaves out spin–orbit coupling, which in r²SCAN narrows the host's gap by 0.03 eV (1%).", "The host was relaxed with its symmetry kept. On a coarser k-mesh that both codes took, VASP's gap with the supercell's PAW files differs from our DFT code's in HSE06 by −0.056 eV (−1.4%), and in DD-RSH-CAM by +0.013 eV (+0.3%). The conduction-band bottom is set by our DFT code's gap, so depths below it from VASP's cells would change by as much against VASP's own.", "DD-RSH-CAM's share of exact exchange comes from the electronic permittivity in r²SCAN, and wasn't made self-consistent. Fitted to the screening in the random-phase approximation on r²SCAN's bands, its inverse range is 1.40 Å⁻¹.", "The search can still miss a lower structure. In 91 settled defects of a random sample, twelve further random starting structures at each charge that they held lowered the least energy at some Fermi level by over 0.1 eV in 11, in r²SCAN's first supercell. The median of those falls was 0.4 eV (17% of the gap), and the largest 1.9 eV. Counting unstable charges too, 27 of 424 states fell by over 0.1 eV. This record's values include no such further random structures.", "To scale any error here, 0.1 eV is 2.6% of this crystal's gap in HSE06. The tests and other runs of ours that the methods' notes cite mostly used earlier builds of the programs."], "on r²SCAN": ["Aligned by the mean electrostatic potential, HSE06's valence-band top lies 0.43 eV below r²SCAN's, and its conduction-band bottom 0.46 eV above r²SCAN's, whose gap is 2.99 eV with the supercell's settings. Unless it is said below, a deep level stays put while those edges move, so its depth changes by that edge's shift.", "With r²SCAN, VASP also relaxed the states that are stable or nearly so in a larger supercell, of 130 atoms whose images lie 12.8 Å apart, and corrected them likewise. That changed their energies by +0.04 eV at +4, −0.06 eV at +3, −0.03 eV at +2, +0.04 eV at +1 with the hole trapped and −0.02 eV at 0. In the larger cell the hole gains nothing by trapping itself. The results include those changes, while the structures are the first cell's. Any other charge takes the change of the nearest one that was repeated without a trapped carrier. Counting from the valence-band top, the first cell alone gave (+2/0) at 0.14 eV.", "At a charge of 0, it has 12 O at 2.65 to 3.15 Å, where Pb had 10 O at 2.48 to 3.34 Å. At a charge of +4, it has 11 O at 2.58 to 2.93 Å, where Pb had 9 O at 2.48 to 2.90 Å, and one O atom has moved 1.7 Å off its site, and two O have formed a bond of 1.47 Å.", "At a charge of +2 it or the atoms near it can rearrange, but the best such structure that was found misses being stable by 0.41 eV where it comes nearest: it has 10 O at 2.44 to 3.00 Å, where Pb had 9 O at 2.48 to 2.90 Å, and lies 0.3 Å off the site, and one O atom has moved 1.6 Å off its site, and two O have formed a bond of 1.50 Å.", "These energies put the crystal 31 meV per atom above its competing phases of other formulas, so it is taken as level with them, which narrows the chemical potentials' range or fixes them.", "These further numbers aren't settled. By r²SCAN's own states, at +4, +3, +2 and 0, (+4/0) lies 0.35 eV above the valence-band top. With a calculated band mass of 2.4 free-electron masses, a hydrogen-like model would bind the electron at a charge of +1 by roughly 0.014 eV.", "At a charge of +4 a lower form was found that couldn't be counted, so its energy and levels aren't settled. At a charge of +3 a lower form was found that couldn't be counted, so its energy and levels aren't settled. At a charge of +2 a lower form was found that couldn't be counted, so its energy and levels aren't settled. A charge of +1 may be stable too, since there is only a bound on its energy.", "These numbers aren't settled, and are only for information. The charges that came out stable are +4 and 0. With the Fermi level at the valence-band top, the formation energy came out at −1.24 eV at a charge of +4, −0.10 eV at +3 and −0.13 eV at +2. Counted from the valence-band top, the runs put the level (+4/0) at 0.35 eV.", "O₂ is taken as no richer than at 1000 K and 1 bar, and all else is at 0 K.", "Its structure at a charge of +3 isn't described here, and may differ by bonds that are broken or made. In such a compound of Pb and Ti, HSE06's gap may be too wide as well as too narrow, and the levels' depths err with it. The edges' error also passes into the formation energies of charged states, and of those with a shallow or localised carrier.", "At a charge of +4, some of the holes are in a bond between the host's own O atoms. In r²SCAN the lowest such bond that we found in the perfect crystal, calculated likewise, has its own level (+2/0) 0.07 eV above the valence-band top.", "The chemical potentials rest on energies at 0 K in r²SCAN, by our DFT code, of the elements, the host and any competing phases, each relaxed within its symmetry and searched for lower magnetic states in small cells. Those phases were picked from lists of known and predicted crystals by earlier calculations and learned potentials' estimates, so one may have been missed. Unmeasured cells that seem to be only the host with a little of the guest weren't counted.", "The formation energy depends only on the difference between the two chemical potentials, and other pairs may give the same.", "Between the charges +4 and 0 this Sr's Bader charge changes by only 0.03 e, so the carriers that make that difference probably lie mostly on the host's atoms."], "on HSE06": ["Our DFT code then relaxed the perfect cell and five of the defect's structures in HSE06, on the same lattice. The perfect cell's atoms moved by up to 0.04 Å, which gained 0.07 eV, and the defect's structures were given the same moves beforehand. The valence-band top and the gap of 3.92 eV are HSE06's by our DFT code for the crystal's own cell, whose atoms were relaxed likewise, but on a k-mesh and with its symmetry kept. That widened the gap by 0.04 eV.", "The study in r²SCAN has these doubts. At a charge of +4 a lower form was found that couldn't be counted, so its energy and levels aren't settled. At a charge of +3 a lower form was found that couldn't be counted, so its energy and levels aren't settled. At a charge of +2 a lower form was found that couldn't be counted, so its energy and levels aren't settled. A charge of +1 may be stable too, since there is only a bound on its energy. The hybrid started only from its structures, so a level beside a charge of +4, +3 and +2 isn't settled here either.", "At each structure's end our DFT code searched for a lower electronic state, with the net spin free. The atoms were held in that search, so it can miss a state that is lower only once they have moved. For the states that count it found none more than 0.03 eV lower.", "With r²SCAN, VASP also relaxed the states that are stable or nearly so in a larger supercell, of 130 atoms whose images lie 12.8 Å apart, and corrected them likewise. That changed their energies by +0.04 eV at +4, −0.06 eV at +3, −0.03 eV at +2, +0.04 eV at +1 and −0.02 eV at 0. In the larger cell the hole gains nothing by trapping itself. HSE06 wasn't run in that cell, and its energies at those charges are given the same changes. Any other charge takes the change of the nearest one that was repeated without a trapped carrier. Where its own hole is spread and not trapped, that state takes the change of the one without it.", "As the Fermi level rises through the gap, the defect's charge seems to go from +4 to 0. (+4/0) isn't settled, and came out 0.36 eV above the valence-band top and 3.55 eV below the conduction-band bottom. It takes more than one electron at once (negative U), and there the charge +3 lies 0.26 eV higher, +2 lies 0.21 eV higher and +1 lies 0.64 eV higher. No negative state was found to be stable in the gap.", "Counting from the valence-band top, the study from r²SCAN's energies, in HSE06's gap of 3.88 eV on r²SCAN's structure, has (+4/0) unsettled at 0.35 eV. Not all of that study's levels are settled.", "At a charge of 0, it has 12 O at 2.63 to 3.17 Å, where Pb had 10 O at 2.44 to 3.37 Å. At a charge of +4, it has 11 O at 2.56 to 2.96 Å, where Pb had 9 O at 2.44 to 2.92 Å, and one O atom has moved 1.8 Å off its site, and two O have formed a bond of 1.44 Å.", "At a charge of +2 it can rearrange, but the best such structure that was found misses being stable by 0.21 eV where it comes nearest: it has 9 O at 2.44 to 3.00 Å, where Pb had 9 O at 2.44 to 2.92 Å, and lies 0.3 Å off the site, and one O atom has moved 1.6 Å off its site, and two O have formed a bond of 1.46 Å.", "The defect's own relaxation in HSE06 gained 0.10 eV at +4, 0.24 eV at +3, 0.06 eV at +2, 0.06 eV at +1 and 0.01 eV at 0.", "The following capture's numbers are only for information, and aren't settled, since one of its two states isn't counted as stable. At a charge of +4 the defect can capture an electron from the conduction-band bottom, which frees 3.29 eV. The atoms then move, by 10.3 amu^½ Å in mass-weighted distance, and give 1.35 eV to phonons, so the emission peaks at 1.94 eV. By the forces that set off that motion, the phonons' mean energy is 45 meV, and so the Huang–Rhys factor is 30. That makes the band 0.58 eV wide at half its height in the cold, and 0.69 eV at 300 K. The two states' parabolas cross 0.70 eV up, which is the classical barrier to capture without light. Any error in HSE06's gap passes into these energies. This capture is at the level (+4/+3), 0.63 eV above the valence-band top and 3.29 eV below the conduction-band bottom. That isn't among the levels above, since the state at a charge of +3 misses being stable by 0.26 eV where it comes nearest. In that state, with one unpaired electron and 83% of the atoms' spin on two O, it has 10 O at 2.54 to 3.01 Å, where Pb had 9 O at 2.44 to 2.92 Å, and lies 0.3 Å off the site, and one O atom has moved 1.7 Å off its site, and two O have formed a bond of 1.31 Å.", "In such a compound of Pb and Ti, HSE06's gap may be too wide as well as too narrow, and the levels' depths err with it.", "At a charge of +4, some of the holes are in a bond between the host's own O atoms. In HSE06 the lowest such bond that we found in the perfect crystal, calculated likewise, has its own level (+2/0) 0.20 eV above the valence-band top."], "on DD-RSH-CAM": ["Our DFT code then relaxed the perfect cell and five of the defect's structures in DD-RSH-CAM, on the same lattice. The perfect cell's atoms moved by up to 0.06 Å, which gained 0.17 eV, and the defect's structures were given the same moves beforehand. The valence-band top and the gap of 4.42 eV are DD-RSH-CAM's by our DFT code for the crystal's own cell, whose atoms were relaxed likewise, but on a k-mesh and with its symmetry kept. That widened the gap by 0.05 eV. DD-RSH-CAM's share of exact exchange falls from 100% at short range to 16% at long range, which is the inverse of the crystal's electronic permittivity, and is half way between at 0.3 Å. Where a band edge is made of d levels whose shell isn't full, DD-RSH-CAM's gap can be far too wide: by 1 to 3 eV in the monoxides from MnO to NiO (Liu et al., 2020, J. Phys.: Condens. Matter 32, 015502). In our tests it is 0.7 eV too wide in TiO₂, whose shell is empty, and in LiCoO₂, whose cobalt has no moment, it is 6.5 eV where HSE06 gives 4.2.", "The study in r²SCAN has these doubts. At a charge of +4 a lower form was found that couldn't be counted, so its energy and levels aren't settled. At a charge of +3 a lower form was found that couldn't be counted, so its energy and levels aren't settled. At a charge of +2 a lower form was found that couldn't be counted, so its energy and levels aren't settled. A charge of +1 may be stable too, since there is only a bound on its energy. The hybrid started only from its structures, so a level beside a charge of +4, +3 and +2 isn't settled here either.", "At each structure's end our DFT code searched for a lower electronic state, with the net spin free. The atoms were held in that search, so it can miss a state that is lower only once they have moved. For the states that count it found none more than 0.03 eV lower.", "With r²SCAN, VASP also relaxed the states that are stable or nearly so in a larger supercell, of 130 atoms whose images lie 12.8 Å apart, and corrected them likewise. That changed their energies by +0.04 eV at +4, −0.06 eV at +3, −0.03 eV at +2, +0.04 eV at +1 and −0.02 eV at 0. In the larger cell the hole gains nothing by trapping itself. DD-RSH-CAM wasn't run in that cell, and its energies at those charges are given the same changes. Any other charge takes the change of the nearest one that was repeated without a trapped carrier. Where its own hole is spread and not trapped, that state takes the change of the one without it.", "As the Fermi level rises through the gap, the defect's charge seems to go from +4 to 0. (+4/0) isn't settled, and came out 0.63 eV above the valence-band top and 3.79 eV below the conduction-band bottom. It takes more than one electron at once (negative U), and there the charge +3 lies 0.02 eV higher, +2 lies 0.11 eV higher and +1 lies 0.43 eV higher. No negative state was found to be stable in the gap.", "Counting from the valence-band top, the study from r²SCAN's energies, in HSE06's gap of 3.9 eV, has (+4/0) unsettled at 0.35 eV. Not all of that study's levels are settled.", "At a charge of 0, it has 11 O at 2.61 to 3.19 Å, where Pb had 9 O at 2.42 to 2.92 Å. At a charge of +4, it has 11 O at 2.55 to 3.00 Å, where Pb had 9 O at 2.42 to 2.92 Å, and lies 0.3 Å off the site, and one O atom has moved 1.8 Å off its site, and two O have formed a bond of 1.43 Å.", "At a charge of +2 it can rearrange, but the best such structure that was found misses being stable by 0.11 eV where it comes nearest: it has 9 O at 2.44 to 3.01 Å, where Pb had 9 O at 2.42 to 2.92 Å, and lies 0.3 Å off the site, and one O atom has moved 1.6 Å off its site, and two O have formed a bond of 1.44 Å.", "The defect's own relaxation in DD-RSH-CAM gained 0.25 eV at +4, 0.54 eV at +3, 0.14 eV at +2, 0.19 eV at +1 and 0.01 eV at 0.", "The following capture's numbers are only for information, and aren't settled, since one of its two states isn't counted as stable. At a charge of +4 the defect can capture an electron from the conduction-band bottom, which frees 3.76 eV. The atoms then move, by 11.7 amu^½ Å in mass-weighted distance, and give 1.74 eV to phonons, so the emission peaks at 2.03 eV. By the forces that set off that motion, the phonons' mean energy is 44 meV, and so the Huang–Rhys factor is 40. That makes the band 0.65 eV wide at half its height in the cold, and 0.78 eV at 300 K. The two states' parabolas cross 0.59 eV up, which is the classical barrier to capture without light. Any error in DD-RSH-CAM's gap passes into these energies. This capture is at the level (+4/+3), 0.65 eV above the valence-band top and 3.76 eV below the conduction-band bottom. That isn't among the levels above, since the state at a charge of +3 misses being stable by 0.02 eV where it comes nearest. In that state, with one unpaired electron and 88% of the atoms' spin on two O, it has 10 O at 2.52 to 3.07 Å, where Pb had 9 O at 2.42 to 2.92 Å, and lies 0.4 Å off the site, and one O atom has moved 1.7 Å off its site, and two O have formed a bond of 1.29 Å.", "At a charge of +4, some of the holes are in a bond between the host's own O atoms. In DD-RSH-CAM the lowest such bond that we found in the perfect crystal, calculated likewise, has its own level (+2/0) 0.51 eV above the valence-band top."]}, "run_times": ["HSE06 single point, with a search for lower states, in our DFT code, 2 runs (60 atoms): 232 to 264 s each on 8 vCPUs (AMD EPYC).", "HSE06 relaxation, with a search for lower states, in our DFT code, 7 runs (60 atoms): 218 to 1,810 s each on 8 vCPUs (AMD EPYC, Intel Xeon).", "HSE06 band edges of the host in our DFT code (10 atoms): 26 s on 16 vCPUs (AMD EPYC).", "HSE06 relaxation of the host's own cell in our DFT code (10 atoms): 149 s on 8 vCPUs (Intel Xeon).", "HSE06 band edges of the host in our DFT code (10 atoms): 80 s on 8 vCPUs (Intel Xeon).", "DD-RSH-CAM single point, with a search for lower states, in our DFT code, 2 runs (60 atoms): 455 to 562 s each on 8 vCPUs (AMD EPYC).", "DD-RSH-CAM relaxation, with a search for lower states, in our DFT code, 7 runs (60 atoms): 348 to 6,293 s each on 8 vCPUs (AMD EPYC, Intel Xeon).", "DD-RSH-CAM band edges of the host in our DFT code (10 atoms): 46 s on 16 vCPUs (AMD EPYC).", "DD-RSH-CAM relaxation of the host's own cell in our DFT code (10 atoms): 126 s on 8 vCPUs (AMD EPYC).", "DD-RSH-CAM band edges of the host in our DFT code (10 atoms): 94 s on 8 vCPUs (AMD EPYC).", "HSE06 single point of a reference in our DFT code, 2 runs (1 atoms): 17 to 18 s each on 8 vCPUs (AMD EPYC).", "r²SCAN single point, with a search for lower states, in our DFT code, 3 runs (60 atoms): 42 to 97 s each on 8 vCPUs (AMD EPYC, Intel Xeon).", "r²SCAN single point of a reference in our DFT code, 2 runs (1 atoms): 3 to 4 s each on 8 vCPUs (AMD EPYC)."]}